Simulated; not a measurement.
{"title": "Diffusion of Si through Ta₂N, by Ta vacancies", "series": ["Guests in Ta₂N, on the Ta site", "Si in conducting nitrides, on a metal's site"], "method": "Plane-wave PAW DFT in our DFT code, in a neutral periodic cell of the ideal crystal, of fixed size, at 0 K, with no zero-point energy or spin–orbit coupling. The learned potential PET-OMat-S 1.0 proposed starting structures, and gives none of the values. r²SCAN relaxed them with quicker settings: a 2×2×2 k-mesh, a smearing of 0.2 eV, coarser grids, larger cores for a host's late metals, and plane waves that fade out around 390 eV. r²SCAN's energies are single points at those structures, on a 6×6×6 mesh (interpolated from a coarser one) with that cutoff at 510 eV and a search for lower electronic and magnetic states, and are extrapolated from a smearing of 0.1 eV to none. PBEsol, RPBE and optB86b-vdW gave single points on the coarse mesh, with spin only where r²SCAN has moments and with those structures stretched to each one's own lattice, and take r²SCAN's correction for the mesh. HSE06 did likewise at r²SCAN's lattice, for r²SCAN's lowest form and highest saddle alone, though a hybrid on so coarse a mesh is unreliable in a conductor. Tantalum has 13 valence electrons.", "search": "The potential found 30 forms and tried 98 paths between them. r²SCAN then made 16 relaxations, screened the saddles that could matter by single points, and made 8 climbing-image elastic bands, from bent starts. No saddle's vibrations were calculated. The search allows one vacancy, within 5.5 Å of the guest, and at most one host atom on a wrong site, so it leaves out clusters of vacancies. This is diffusion through the perfect lattice, while in a real film grain boundaries are often much faster.", "definitions": "The migration barrier is the highest saddle of the lowest path found on which the guest can travel without end, over the defect's lowest form. The pair has to travel as a whole, so the vacancy must also get round the guest, or leave it and come back. A binding energy is positive where the two attract. The activation energies are the highest saddle over the lone guest on its site, with and without the cost of making the vacancy, and hold at low temperature while few guests are paired. But where a vacancy costs less than the binding energy, most guests on these sites are paired in equilibrium, so the one with equilibrium vacancies counts from the pair, and equals the migration barrier. Clusters aren't allowed for. A guest that prefers another sort of site has to pay that difference too. A removed host atom goes to a reservoir at either of two limits. Each is where the host meets that pure element (body-centred cubic Ta; N₂ gas) or, if that comes first, where the other element's vacancies cost nothing. Each method has its own limits, which are named as in r²SCAN. These are outer bounds, which ignore antisites, the host's other compounds and any that the guest would form. A relaxation volume is by how much the defect would swell the crystal at a fixed shape (which the bulk modulus also assumes), and directions are on the conventional cell's three axes.", "known_errors": "Against measurements, the main method's activation energies with equilibrium vacancies, taken at a pure element's chemical potential or midway between the two and not at these records' narrower limits, were 51% off on average (2.25 eV, and at worst 101% too high, for Mo in MoSi₂) for 10 cases in TiC, ZrC, NbC, NiAl, MoSi₂, TiSi₂, CoSi₂ and TiN, and 9 were too high. That misses our mark for the values. The other functionals erred alike. The cell's size and the search's limits explain a part. The rest, which wasn't tested, is probably that real samples are off stoichiometry, and diffuse by clusters of defects or along boundaries. So diffusion in a real film may be many decades faster. The barrier wasn't checked apart from the other terms. In tests, a final mesh 1.6 times as dense moved 9 barriers by 0.01 eV on average (0.4% of their size, and 0.03 eV at most), and 21 vacancies' formation energies by 0.03 eV on average (1.4% of their size, and 0.13 eV at most). Cells of twice the size moved 14 barriers by 0.09 eV on average (3.0% of their size, and 0.39 eV at most), and 12 vacancies' formation energies by 0.07 eV on average (2.3% of their size, and 0.29 eV at most). VASP in our DFT code's place moved 7 barriers by 0.01 eV on average (0.3% of their size, and 0.02 eV at most), and 4 vacancies' formation energies by 0.01 eV on average (0.3% of their size, and 0.02 eV at most). The search can miss a lower path or form. Of 53 routes that a test searched again, twice as hard and with other potentials, 4 ended with a saddle or a resting form over 0.1 eV lower, and 2 with one that much higher, by up to 23% of the barrier. Binding energies are less sure in proportion. The denser mesh moved 7 of them by 0.03 eV on average (9% of their size, and 0.06 eV at most), and the larger cells moved 10 by 0.04 eV (10%, and 0.14 eV at most).", "host": {"name": "Ta₂N", "structure": "ε-Fe₂N type, a hexagonal metal with half its octahedral holes filled", "space_group": "P-31m (162)", "r²SCAN lattice constants, Å": [5.29, 5.29, 4.931], "r²SCAN bulk modulus, GPa": 298, "supercell": "108 sites, at least 11.67 Å from their images", "formation energy, eV per atom": {"r²SCAN": -1.03, "PBEsol": -1.06, "RPBE": -0.78, "optB86b-vdW": -1.03}, "r²SCAN mean Bader charges, e": {"Ta": 0.93, "N": -1.86}, "r²SCAN chemical potentials, in eV from the pure elements'": {"Ta-rich": {"Ta": 0.0, "N": -3.09}, "N-rich": {"Ta": -1.54, "N": 0.0}}}, "values": {"migration barrier, eV": {"r²SCAN": 3.63, "PBEsol": 3.53, "RPBE": 3.38, "optB86b-vdW": 3.48, "HSE06": 3.8}, "vacancy's formation energy, eV": {"against pure Ta": {"r²SCAN": 2.55, "PBEsol": 2.77, "RPBE": 2.24, "optB86b-vdW": 2.67}, "Ta-rich": {"r²SCAN": 2.55, "PBEsol": 2.77, "RPBE": 2.24, "optB86b-vdW": 2.67}, "N-rich": {"r²SCAN": 1.0, "PBEsol": 1.18, "RPBE": 1.06, "optB86b-vdW": 1.12}}, "activation energy with equilibrium vacancies, eV": {"Ta-rich": {"r²SCAN": 4.94, "PBEsol": 5.31, "RPBE": 4.55, "optB86b-vdW": 5.06}, "N-rich": {"r²SCAN": 3.63, "PBEsol": 3.72, "RPBE": 3.38, "optB86b-vdW": 3.51}}, "binding energy of the lowest pair, eV": {"r²SCAN": 1.24, "PBEsol": 1.0, "RPBE": 1.07, "optB86b-vdW": 1.09}, "activation energy at a fixed concentration of vacancies, eV": {"r²SCAN": 2.39, "PBEsol": 2.54, "RPBE": 2.31, "optB86b-vdW": 2.39}, "r²SCAN binding energy of a pair 4.93 Å apart, partly with the quicker settings, eV": -0.01, "the path's highest hop that moves the guest": {"in which": "an atom of Ta moves 2.93 Å and the guest moves 1.29 Å", "its top over the lowest pair, eV": {"r²SCAN": 3.63, "PBEsol": 3.53, "RPBE": 3.38, "optB86b-vdW": 3.48, "HSE06": 3.8}}, "directions": "That barrier is for travel in all three dimensions.", "agreement": "r²SCAN, PBEsol, RPBE and optB86b-vdW put the migration barrier from 3.38 to 3.63 eV, a spread of 7% of r²SCAN's value."}, "rates": {"about": "Each is log₁₀ of a rate in s⁻¹, as ν exp(−E/kT) with that functional's energy. ν is 3.1 THz, the frequency in a sine-shaped well of the limiting hop's r²SCAN height, length and mass. That leaves out the entropy and the number of equivalent hops, which can add two or more decades, and an error of 0.1 eV is 0.75 decades at 400 °C.", "one pair's passages over the highest saddle": {"100 °C": {"r²SCAN": -36.6, "PBEsol": -35.2, "RPBE": -33.2, "optB86b-vdW": -34.5}, "400 °C": {"r²SCAN": -14.7, "PBEsol": -14.0, "RPBE": -12.8, "optB86b-vdW": -13.6}, "800 °C": {"r²SCAN": -4.6, "PBEsol": -4.1, "RPBE": -3.4, "optB86b-vdW": -3.9}}}, "the lowest form, in r²SCAN": {"form": "The guest lies off the sites, 1.54 Å from the nearest. Empty sites: Ta (1.5 Å from the guest), Ta (1.5 Å from the guest).", "guest's nearest atoms' distances, Å": {"N": [1.87]}, "guest's Bader charge, e": 0.13, "guest's Bader volume, Å³": 16.7, "guest's moment, μB": 0.0, "relaxation volume, Å³": -3.7, "atoms around the guest (x y z from it, Å)": "N 1.62 0.93 0.00; Ta -0.18 -2.16 -1.30; Ta -1.96 0.93 1.30; Ta 2.44 -0.60 -1.17; Ta 0.70 2.41 1.17; N -1.10 -0.58 2.56; N -1.05 -0.66 -2.56; Ta -1.87 -2.06 1.22; Ta -2.72 -0.59 -1.23"}, "the highest saddle, in r²SCAN": {"on a hop in which": "an atom of Ta moves 2.93 Å and the guest moves 1.29 Å", "guest's nearest atoms' distances, Å": {"N": [1.94, 2.39], "Ta": [2.5]}, "guest's Bader charge, e": -0.13, "guest's Bader volume, Å³": 14.1, "guest's moment, μB": 0.0, "relaxation volume, Å³": -1.9, "atoms around the guest (x y z from it, Å)": "N -0.64 1.01 -1.53; N 2.07 -0.68 0.98; Ta 0.87 -2.34 -0.18; Ta 1.12 1.02 2.15; Ta -1.49 -0.51 2.12; Ta 0.22 2.62 -0.33; Ta -2.44 1.03 -0.29; N -0.64 -2.14 -1.65; Ta 2.83 0.87 -0.26; Ta -2.30 -2.05 -0.33; Ta 1.11 0.96 -2.80; Ta -1.52 -0.52 -2.76; Ta 1.23 -1.94 2.40; N -3.27 -0.53 0.91"}, "path": {"about": "Energies here are r²SCAN's with the quicker settings, over form A, which is the lowest with the final ones. These hops can be repeated without end, and each round advances the guest by 4.93 Å along [0 0 1] on average.", "forms": {"A": {"energy, eV": 0.0, "form": "The guest lies off the sites, 1.54 Å from the nearest. Empty sites: Ta (1.5 Å from the guest), Ta (1.5 Å from the guest)."}, "B": {"energy, eV": 0.44, "form": "The guest lies off the sites, 1.27 Å from the nearest. Empty sites: Ta (1.3 Å from the guest), Ta (1.9 Å from the guest)."}, "C": {"energy, eV": 0.66, "form": "The guest is on a site of Ta, 0.32 Å from its centre. Empty site: Ta (3.1 Å from the guest)."}, "D": {"energy, eV": 0.56, "form": "The guest lies off the sites, 1.52 Å from the nearest. Empty sites: Ta (1.5 Å from the guest), Ta (1.5 Å from the guest)."}, "E": {"energy, eV": 0.82, "form": "The guest is on a site of Ta, 0.54 Å from its centre. Empty site: Ta (2.5 Å from the guest)."}, "F": {"energy, eV": 0.98, "form": "The guest is on a site of Ta, 0.42 Å from its centre. Empty site: Ta (2.9 Å from the guest)."}}, "hops": [{"from": "B", "to": "C", "in which": "an atom of Ta moves 3.02 Å and the guest moves 2.13 Å", "top, eV": 3.32}, {"from": "C", "to": "D", "in which": "the guest moves 1.63 Å", "top, eV": 0.94}, {"from": "D", "to": "C", "in which": "the guest moves 1.63 Å", "top, eV": 0.94}, {"from": "C", "to": "B", "in which": "an atom of Ta moves 3.02 Å and the guest moves 2.13 Å", "top, eV": 3.32}, {"from": "B", "to": "E", "in which": "an atom of Ta moves 2.93 Å and the guest moves 1.29 Å", "top, eV": 3.62}, {"from": "E", "to": "F", "in which": "an atom of Ta moves 3.02 Å", "top, eV": 3.53}, {"from": "F", "to": "F", "in which": "the guest moves 2.81 Å", "top, eV": 1.36}, {"from": "F", "to": "E", "in which": "an atom of Ta moves 3.02 Å", "top, eV": 3.53}, {"from": "E", "to": "B", "in which": "an atom of Ta moves 2.93 Å and the guest moves 1.29 Å", "top, eV": 3.62}]}, "run_times": ["r²SCAN relaxation of the perfect supercell, in our DFT code (108 atoms): 62 s on 16 vCPUs (AMD EPYC).", "r²SCAN single points at the full cutoff, on the fine mesh with a search for lower electronic states, and on the coarse mesh, in our DFT code, 7 runs (107 to 108 atoms): 356 to 1,231 s each on 32 vCPUs (AMD EPYC, Intel Xeon).", "single points in PBEsol, RPBE, optB86b-vdW, in our DFT code, 4 runs (107 to 108 atoms): 112 to 1,130 s each on 8 vCPUs (AMD EPYC).", "relaxations of a reference crystal or molecule in each functional, in our DFT code, 8 runs (1 to 9 atoms): 5 to 60 s each on 8 vCPUs (AMD EPYC).", "a search for forms and paths with the learned potential PET-OMat-S 1.0, which only proposes structures (107 atoms): 1,519 s on 8 vCPUs (AMD EPYC).", "a stretch of the search for the lowest path, which is many r²SCAN relaxations and elastic bands, in our DFT code, 2 runs (107 atoms): 1,783 to 3,056 s each on 16 vCPUs (AMD EPYC).", "single points in HSE06, in our DFT code (107 atoms): 58 s on one H200.", "a search for single sites' forms with the learned potential PET-OMat-S 1.0, which only proposes structures, 2 runs (107 to 108 atoms): 140 to 506 s each on 4 vCPUs (AMD EPYC).", "r²SCAN relaxations of one site, in our DFT code, 2 runs (107 to 108 atoms): 112 to 264 s each on 8 vCPUs (AMD EPYC, Intel Xeon)."]}